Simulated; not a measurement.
{"formula": "CaTiF6", "space_group": "Fm-3m", "property": "spin–orbit splittings at the band edges", "method": {"name": "r²SCAN with spin–orbit coupling", "program": "dft", "known_error": "In our tests on 11 semiconductors with no atom heavier than tellurium, r²SCAN's split-off energies were typically 5% under the measured ones (in Carrier and Wei, arXiv:cond-mat/0403409), while its gaps are usually too narrow, and its spin splittings have had only one test against measurement (Sakano et al., arXiv:1205.3005)."}, "notes": ["The bands, and so the gap, were made self-consistent with spin–orbit coupling, with no atom moved.", "The crystal has an inversion, which with time reversal keeps every level twofold, so no band's spins are split.", "The remaining notes are on the crystal's structure and ground state.", "A measured crystal that otherwise matches it is reported with a distortion to a lower symmetry, which the calculated one lacks.", "The gap of a halide in r²SCAN is typically 25 to 35% too narrow, by our tests."], "structure": {"cell": {"a": 8.241}, "sites": [["Ca", "4a", 0, 0, 0], ["Ti", "4b", 0.5, 0.5, 0.5], ["F", "24e", 0.2731, 0, 0]], "relaxed_in": "r²SCAN", "starting_structure": "a calculated one from the Alexandria database"}, "values": {"r²SCAN_gap_without_the_coupling_eV": 5.39, "r²SCAN_gap_with_the_coupling_eV": 5.37, "valence_top_at": "Γ", "conduction_bottom_at": "Γ", "valence_split_off_energy_eV": 0.032, "valence_spin_splitting_meV": 0, "valence_spin_splitting_coefficient_α_eV_Å": 0, "conduction_split_off_energy_eV": 0.036, "conduction_spin_splitting_meV": 0, "conduction_spin_splitting_coefficient_α_eV_Å": 0}, "ground_state": {"method": "r²SCAN", "program": "dft", "energy_above_hull_meV_per_atom": 0, "magnetic_order": "none"}, "notes_on_the_results": {"notes": ["Without the coupling, the valence edge at Γ is a threefold level. With it, the edge there is fourfold, counting spins, and a twofold level lies 32 meV lower, which is the split-off energy.", "Without the coupling, the conduction edge at Γ is a threefold level. With it, the edge there is fourfold, counting spins, and a twofold level lies 36 meV higher, which is the split-off energy."]}, "run_times": {"this_property": ["r²SCAN+SOC single point with band energies (8 atoms, 4×4×4 k-mesh, with a search for the band edges over many further k-points): 7 s on 16 vCPUs (Intel Xeon)."]}}